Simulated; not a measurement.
{"formula": "C6H12O4S", "space_group": "P2_1", "property": "spin–orbit splittings at the band edges", "method": {"name": "r²SCAN with spin–orbit coupling", "program": "dft", "known_error": "In our tests on 11 semiconductors with no atom heavier than tellurium, r²SCAN's split-off energies were typically 5% under the measured ones (in Carrier and Wei, arXiv:cond-mat/0403409), while its gaps are usually too narrow, and its spin splittings have had only one test against measurement (Sakano et al., arXiv:1205.3005)."}, "notes": ["The bands, and so the gap, were made self-consistent with spin–orbit coupling, with no atom moved.", "Coordinates of k are in the reciprocal axes of the conventional cell.", "The remaining notes are on the crystal's structure and ground state.", "In a crystal of molecules, the gap in r²SCAN+rVV10 was typically 35 to 45% narrower than by G₀W₀ in our tests."], "structure": {"cell": {"a": 4.646, "b": 8.053, "c": 9.609, "beta": 94.4}, "sites": [["C", "2a", 0.1712, 0, 0.3536], ["C", "2a", 0.1661, 0.9932, 0.0906], ["C", "2a", 0.2, 0.2783, 0.2391], ["C", "2a", 0.2471, 0.901, 0.2259], ["C", "2a", 0.2643, 0.4633, 0.2518], ["C", "2a", 0.3054, 0.1722, 0.3654], ["H", "2a", -0.0366, 0.2686, 0.2244], ["H", "2a", 0.0681, 0.5104, 0.9205], ["H", "2a", 0.064, 0.515, 0.6528], ["H", "2a", 0.0928, 0.8357, 0.4949], ["H", "2a", 0.1159, 0.7876, 0.2241], ["H", "2a", 0.1563, 0.5249, 0.161], ["H", "2a", 0.1697, 0.5115, 0.3449], ["H", "2a", 0.2318, 0.9214, 0.0021], ["H", "2a", 0.3816, 0.3055, 0.5364], ["H", "2a", 0.3552, 0.9924, 0.6492], ["H", "2a", 0.4348, 0.2402, 0.7695], ["H", "2a", 0.4586, 0.6631, 0.6281], ["O", "2a", 0.219, 0.2419, 0.4925], ["O", "2a", 0.2594, 0.9073, 0.4766], ["O", "2a", 0.4377, 1.0072, 0.7453], ["O", "2a", 0.4549, 0.36, 0.7579], ["S", "2a", 0.3418, 0.1932, 0.0825]], "relaxed_in": "r²SCAN+rVV10", "starting_structure": "a measured one from the Crystallography Open Database"}, "values": {"r²SCAN_gap_without_the_coupling_eV": 4.31, "r²SCAN_gap_with_the_coupling_eV": 4.31, "valence_top_at": "zone-boundary point k = (0.5, 0, 0)", "conduction_bottom_at": "zone-boundary point k = (0, 0, 0.5)", "valence_spin_splitting_meV": 0, "valence_spin_splitting_coefficient_α_eV_Å": "under 0.05", "conduction_spin_splitting_meV": 0, "conduction_spin_splitting_coefficient_α_eV_Å": "under 0.05"}, "ground_state": {"method": "r²SCAN+rVV10", "program": "dft", "energy_above_hull_meV_per_atom": 159, "magnetic_order": "none"}, "notes_on_the_results": {"notes": ["Without the coupling, neither edge is a threefold level that lies clear of the other bands, so no split-off energy is given.", "Spins at the valence edge: the band's two branches lie within 1 meV of each other. Near the zone-boundary point k = (0.5, 0, 0) they have no splitting that is linear in k, or one with a coefficient under 0.05 eV Å.", "Spins at the conduction edge: the band's two branches lie within 1 meV of each other. Near the zone-boundary point k = (0, 0, 0.5) they have no splitting that is linear in k, or one with a coefficient under 0.05 eV Å.", "The remaining notes are on the crystal's structure and ground state.", "Its volume ends 6% smaller than in the measured structure from which it began. The calculation leaves out thermal and zero-point expansion."]}, "run_times": {"this_property": ["r²SCAN single point, 2 runs (46 atoms): 9 s (36 k-points) and 16 s (108 k-points) on 16 vCPUs (AMD EPYC).", "r²SCAN single point with band energies, 3 runs (46 atoms, 36 k-points): from 14 s (bands at 22 k-points) to 24 s (bands at 77 k-points) on 16 vCPUs (AMD EPYC), summing to 55 s.", "r²SCAN+SOC single point with band energies (46 atoms, 36 k-points, with a search for the band edges over many further k-points): 69 s on 16 vCPUs (AMD EPYC).", "Together these used 40 vCPU-minutes."]}}